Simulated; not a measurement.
{"formula": "Zr6TiZn5", "space_group": "Cmmm", "property": "orbital make-up of the electronic states", "method": {"name": "r²SCAN, with Löwdin's projections of the states", "program": "our DFT code", "known_error": "In our tests on 61 crystals, our DFT code and VASP agreed within 0.05 eV on a centre and 1 point on a share nine times in ten, but another choice of orbitals often changes a share by 10 to 60% of itself, and typically moves a centre by 0.1 eV, or by 0.3 for an early metal's d and 0.7 for a metal's p."}, "notes": ["Our DFT code projects the states on free atoms' orbitals, made orthogonal by Löwdin's method, and our own script averages over energy, so counts and shares are approximate.", "A shell's centre is the mean energy of the middle 80% of its filled states, over all its element's atoms, and its marks are the means around their 10% and 90% points. Its count includes its share of the bonds, so a formally empty shell has one too.", "In our tests against measurement (in arXiv:1505.05245 and arXiv:2007.11150), r²SCAN put the d states of Zn and Cd 1.6 to 3.2 eV too high.", "Energies are from the Fermi level, and states are counted down to −17 eV. A shell may have gaps between its marks, so its centre is a mean and needn't be a level. Weight in a distant band can pull a mark far out, and the centre too.", "Densities of states are of both spins, and are converged to about 5%, except beside narrow peaks and in dips. Those at the Fermi level are averaged over about 0.1 eV, so beside a steep edge they take in its tail.", "The rest of the states lies in shells that aren't named, such as most elements' outer s, or in no orbital, as between the atoms. Most metals' empty p shells aren't projected on, so their neighbours' counts and shares take in part of that weight.", "The remaining notes are on the crystal's structure and ground state.", "r²SCAN can give a metal moments that are too large, or that the real one lacks, and can choose the wrong order."], "values": {"filled_shells": {"Zr 4d": {"electrons_per_atom": 3.5, "centre_eV": -1.54, "lower_mark_eV": -4.5, "upper_mark_eV": -0.3}, "Ti 3d": {"electrons_per_atom": 2.9, "centre_eV": -1.11, "lower_mark_eV": -2.6, "upper_mark_eV": -0.4}, "Zn 3d": {"electrons_per_atom": 9.9, "centre_eV": -7.11, "lower_mark_eV": -7.3, "upper_mark_eV": -7.0}}, "states_at_the_fermi_level_per_eV_per_atom": 0.59, "mean_states_per_eV_per_atom_in_ranges_from_the_fermi_level": {"−1.5 to 0 eV": 0.93, "−0.3 to 0 eV": 0.74, "0 to 0.3 eV": 0.46, "0 to 1.5 eV": 0.7}, "shares_at_the_fermi_level_percent": {"Zr 4d": 69, "Ti 3d": 6, "Zn 3d": 1, "the rest": 24}, "states_at_the_fermi_level_per_eV_per_atom_of_its_element": {"Zr 4d": 0.81, "Ti 3d": 0.4, "Zn 3d": 0.011}}, "structure": {"cell": {"a": 4.732, "b": 14.204, "c": 6.719}, "sites": [["Zr", "4k", 0, 0, 0.2574], ["Zr", "8n", 0, 0.3304, 0.2497], ["Ti", "2b", 0.5, 0, 0], ["Zn", "2c", 0.5, 0, 0.5], ["Zn", "4i", 0, 0.1585, 0], ["Zn", "4j", 0, 0.1665, 0.5]], "relaxed_in": "r²SCAN", "starting_structure": "a calculated one from the Alexandria database"}, "ground_state": {"method": "r²SCAN", "program": "our DFT code", "energy_above_hull_meV_per_atom": 21, "magnetic_order": "antiferromagnetic"}, "notes_on_the_results": {"notes": ["Within 1.5 eV of the Fermi level the density of states, per eV and atom and averaged over about 0.1 eV, is highest (1.32) at −0.70 eV. It stays above half of that from −1.23 to −0.08 eV. Within 1.5 eV of the Fermi level it is lowest (0.41) at +0.20 eV."]}, "run_times": {"this_property": ["Our DFT code, r²SCAN single point with density of states (24 atoms, 8×8×8 k-mesh, 15×15×15 k-mesh for the density of states, spin-polarised): 9.7 min on 16 vCPUs (AMD EPYC)."]}}